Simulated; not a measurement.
{"formula": "C4H8Cl3GaO", "space_group": "P2_1/m", "property": "band gap", "method": {"name": "HSE06, without phonons or spin–orbit coupling, but for the values that name the coupling", "program": "dft", "known_error": "In our tests on crystals of molecules or rare-gas atoms, HSE06's gap was 2 to 4.6 eV narrower than our G₀W₀'s and 3.8 narrower than one measured band gap, though 0.3 above one edge of absorption."}, "notes": ["Coordinates of k are in the reciprocal axes of the conventional cell."], "caution": "The crystal's structure or ground state is in some doubt; see the notes after the results.", "values": {"band_gap_eV": 6.56, "gap_type": "indirect", "valence_top_at": "zone-boundary point k = (0.5, 0, 0)", "conduction_bottom_at": "Γ", "least_direct_gap_eV": 6.65, "least_direct_gap_at": "Γ", "band_gap_with_spin_orbit_eV": 6.56}, "structure": {"cell": {"a": 6.02, "b": 10.485, "c": 6.862, "beta": 103.81}, "sites": [["Ga", "2e", 0.0784, 0.25, 0.4037], ["H", "4f", 0.1992, 0.1223, 0.8379], ["H", "4f", 0.2841, 0.64, 0.0814], ["H", "4f", 0.3819, 0.0579, 0.6911], ["H", "4f", 0.5416, 0.1379, 0.0928], ["C", "4f", 0.3534, 0.1379, 0.7834], ["C", "4f", 0.4419, 0.6761, 0.0507], ["O", "2e", 0.314, 0.25, 0.6514], ["Cl", "2e", 0.7618, 0.25, 0.4969], ["Cl", "4f", 0.146, 0.0778, 0.2576]], "relaxed_in": "r²SCAN+rVV10", "starting_structure": "a measured one from the Crystallography Open Database"}, "ground_state": {"method": "r²SCAN+rVV10", "program": "dft", "energy_above_hull_meV_per_atom": 76, "band_gap_eV": 5.57, "magnetic_order": "none"}, "notes_on_the_results": {"notes": ["Spin–orbit coupling doesn't change the gap in r²SCAN on this structure, and so is taken not to change HSE06's.", "The remaining notes are on the crystal's structure and ground state.", "The crystal's relaxation moved far from the starting structure.", "Its volume ends 7% smaller and its cell's c ends 6% shorter than in the measured structure from which it began. The calculation leaves out thermal and zero-point expansion."]}, "run_times": {"this_property": ["HSE06 single point with band energies (34 atoms, 12 k-points, bands at 7 k-points): 11 s on 16 vCPUs (AMD EPYC).", "r²SCAN single point (34 atoms, 24 k-points): 24 s on 4 vCPUs (Intel Xeon).", "r²SCAN single point (34 atoms, 90 k-points): 7 s on 16 vCPUs (AMD EPYC).", "r²SCAN single point with band energies, 3 runs (34 atoms, 24 k-points): from 5 s (bands at 29 k-points) to 13 s (bands at 81 k-points) on 16 vCPUs, summing to 23 s.", "r²SCAN+SOC single point with band energies (34 atoms, 24 k-points, with a search for the band edges over many further k-points): 14 s on 16 vCPUs (AMD EPYC).", "Together these used 16 vCPU-minutes.", "Of these, the runs added for a study of the band edges with spin–orbit coupling (methods run: r²SCAN, r²SCAN+SOC) used 13 vCPU-minutes.", "A calculation may also rest on runs that weren't added for it."]}}